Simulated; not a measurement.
{"formula": "Ce2Tc3Cu", "space_group": "C2/m", "property": "plasma frequency and Fermi velocity", "method": {"name": "r²SCAN", "program": "The DFT code and BoltzTraP2 26.3.1", "known_error": "In our tests on 28 metals, its plasma frequencies missed the measured ones by 13% in the median and were mostly too high, most of all in the magnets Fe and FeSn, at 1.7 and 2.6 times the measured."}, "notes": ["BoltzTraP2 interpolated the bands from 1386 irreducible k-points. The sums over the Fermi surface are at 300 K, without spin–orbit coupling. The plasma frequency is Drude's, unscreened. All electrons are taken to have one mean free path λ, which isn't calculated. Correlations that make electrons heavier are left out.", "Where Ce's 4f states lie at the Fermi level, their correlation can make the real velocity and plasma frequency far lower.", "The remaining notes are on the crystal's structure and ground state.", "r²SCAN leaves the 4f electron of trivalent Ce at the Fermi level, which can make an insulator a metal. A partly filled 4f shell has several states in r²SCAN, and a calculation can end in one that is up to 0.1 eV per atom above the lowest."], "values": {"plasma_frequency_eV": 3.39, "rms_fermi_velocity_1e5_m_per_s": 2.79, "resistivity_times_mean_free_path_1e-16_ohm_m2": 12.9, "lowest_plasma_frequency_eV": 2.67, "highest_plasma_frequency_eV": 3.72, "resistivity_times_mean_free_path_along_best_axis_1e-16_ohm_m2": 11.2, "resistivity_times_mean_free_path_along_worst_axis_1e-16_ohm_m2": 18.6}, "structure": {"cell": {"a": 8.593, "b": 5.53, "c": 5.459, "beta": 124.15}, "sites": [["Ce", "4i", 0.387, 0, 0.634], ["Tc", "2a", 0, 0, 0], ["Tc", "4e", 0.25, 0.25, 0], ["Cu", "2c", 0, 0, 0.5]], "relaxed_in": "r²SCAN", "starting_structure": "a calculated one from the Alexandria database"}, "ground_state": {"method": "r²SCAN", "program": "dft", "energy_above_hull_meV_per_atom": 0, "magnetic_order": "none"}, "notes_on_the_results": {"notes": ["The plasma frequency is 3.72 eV at 7° from a, 3.67 along b and 2.67 at 7° from the normal to the ab plane, with a root mean square of 3.39. On their own k-mesh, these sums have 1.01 states per eV and atom at the Fermi level.", "The resistivity times λ is 18.6 × 10⁻¹⁶ Ω m² at 10° from the normal to the ab plane and 11.2 across that direction, with a harmonic mean of 12.9."]}, "run_times": {"this_property": ["r²SCAN single point with band energies (6 atoms, 392 k-points, bands at 205 k-points): 33 s on 4 vCPUs (Intel Xeon).", "r²SCAN single point with band energies, 4 runs (6 atoms, 392 k-points): from 10 s to 20 s (both of those: bands at 320 k-points) on 16 vCPUs (Intel Xeon), summing to 60 s.", "BoltzTraP2, band interpolation and Boltzmann transport, 3 runs (6 atoms, 9 bands): from 4 s (205 irreducible k-points) to 9 s (1,386 irreducible k-points) on 4 vCPUs (Intel Xeon), summing to 18 s.", "Together these used 19 vCPU-minutes."]}}